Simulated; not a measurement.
{"formula": "LaHfPd4Al2", "space_group": "P-6m2", "property": "electric field gradients and quadrupole couplings", "method": {"name": "r²SCAN", "program": "our DFT code", "known_error": "In our tests on 74 crystals, 83 quadrupole couplings of various elements lay typically 10% from the measured ones, and within 25% four times in five, though small ones can be far off."}, "notes": ["The gradients are for atoms at rest. Vzz is the tensor's principal value of largest size. A coupling is the size of eQVzz/h, for the isotope's tabulated quadrupole moment Q (Stone, IAEA, INDC(NDS)-0833, 2021). A site's number counts its element's sites in the structure's order.", "Spin–orbit coupling is left out, which can move the gradients at and beside Hf. In our tests it moved some heavy elements' by next to nothing, and Bi's in Bi₂Se₃ by over half."], "caution": "Some of these results are doubtful; see the notes after them.", "values": {"sites": {"La": {"Vzz_1e21_V_per_m2": -14.0, "asymmetry": 0.0, "isotope": "139La", "quadrupole_coupling_size_MHz": 69.9, "highest_NQR_line_MHz": 15.0}, "Hf": {"Vzz_1e21_V_per_m2": -15.2, "asymmetry": 0.0, "isotope": "177Hf", "quadrupole_coupling_size_MHz": 1240, "highest_NQR_line_MHz": 266}, "Pd1": {"Vzz_1e21_V_per_m2": -1.34, "asymmetry": 0.0, "isotope": "105Pd", "quadrupole_coupling_size_MHz": 21.4, "highest_NQR_line_MHz": 6.43}, "Pd2": {"Vzz_1e21_V_per_m2": 8.22, "asymmetry": 0.0, "isotope": "105Pd", "quadrupole_coupling_size_MHz": 131, "highest_NQR_line_MHz": 39.4}, "Al": {"Vzz_1e21_V_per_m2": 3.63, "asymmetry": 0.0, "Vzz_axis": "along c", "isotope": "27Al", "quadrupole_coupling_size_MHz": 12.9, "highest_NQR_line_MHz": 3.86}}}, "structure": {"cell": {"a": 4.351, "c": 9.144}, "sites": [["La", "1a", 0, 0, 0], ["Hf", "1d", "1/3", "2/3", 0.5], ["Pd", "2g", 0, 0, 0.3477], ["Pd", "2h", "1/3", "2/3", 0.1961], ["Al", "2i", "2/3", "1/3", 0.2805]], "relaxed_in": "r²SCAN", "starting_structure": "a calculated one from the Open Quantum Materials Database"}, "ground_state": {"method": "r²SCAN", "program": "our DFT code", "energy_above_hull_meV_per_atom": 31, "magnetic_order": "none"}, "notes_on_the_results": {"notes": ["By Löwdin's projections, Al's p orbital along the axis of Vzz holds 0.67 electrons, and the two across it 0.85 each on average. These counts move charge from anions to cations, so they compare only between sites with like neighbours, and to about 0.03 electron. In our tests an imbalance of under 0.2 electron followed the gradient poorly.", "The gradient at Pd1 and Pd2 is what is left of large parts that cancel. In our repeats of gradients over 0.3 × 10²¹ V/m² that passed our other checks, our DFT code's and VASP's sizes differed by over a quarter at 3 of 36 sites of Pd and 12 of 55 of Pt.", "At La, Hf, Pd1 and Pd2, a coarser mesh of k-points may change the gradient by up to a quarter, or by 0.04 × 10²¹ V/m² where it is small."]}, "run_times": {"this_property": ["Our DFT code, r²SCAN single point with electric field gradients (8 atoms, 3,249 k-points): 23 s on 16 vCPUs (AMD EPYC).", "Our DFT code, r²SCAN single point with electric field gradients (8 atoms, 1,575 k-points): 42 s on 4 vCPUs (AMD EPYC).", "Our DFT code, r²SCAN single point (8 atoms, 864 k-points): 38 s on 4 vCPUs (AMD EPYC).", "Together these used 11 vCPU-minutes."]}}